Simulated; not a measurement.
{"formula": "Sr2Ti2O5", "space_group": "Pbam", "property": "band gap", "method": {"name": "HSE06, without phonons or spin–orbit coupling", "program": "The DFT code, with its own PAW data", "known_error": "In our tests on seven magnetic oxides of Ti or V, HSE06's gap was 0.9 to 2.2 eV wider than the measured one."}, "notes": ["HSE06 can hold up moments and open a false gap in a compound that is really a metal, as many with one d electron or a mixed valence are.", "The remaining notes are on the crystal's structure and ground state.", "r²SCAN+U can choose the wrong magnetic order, or give one to a crystal that really has none.", "A U can give moments to a compound with one d electron that really has none, as it does the metal SrVO₃, and VO₂, whose ions really pair."], "caution": "The crystal's structure or ground state is in some doubt; see the notes after the results.", "structure": {"cell": {"a": 5.559, "b": 11.06, "c": 3.873}, "sites": [["Sr", "4g", 0.2227, 0.1302, 0], ["Ti", "4h", 0.2352, 0.377, 0.5], ["O", "2b", 0, 0, 0.5], ["O", "4g", 0.202, 0.3939, 0], ["O", "4h", 0.0411, 0.742, 0.5]], "relaxed_in": "r²SCAN+U (U = 1.4 eV on Ti)", "starting_structure": "a calculated one from the Open Quantum Materials Database"}, "values": {"band_gap_eV": 0.67, "gap_type": null, "least_direct_gap_eV": null, "sizes_of_the_largest_moments_within_atomic_spheres_μB": {"Ti": 0.63}}, "ground_state": {"method": "r²SCAN+U", "program": "dft", "energy_above_hull_meV_per_atom": 71, "band_gap_eV": 0.0, "magnetic_order": "antiferromagnetic"}, "notes_on_the_results": {"notes": ["The band edges were sought over the whole zone, but the least direct gap wasn't.", "HSE06's state is the lowest that the DFT code found in a search among other orbitals, spin states and valences, in the ground state's cell and magnetic order.", "It lies 1.5 meV per atom below the state that HSE06 reaches without a search, which over the whole zone has no gap, or one under 0.05 eV.", "So the result hangs on a very small difference in energy.", "Atoms of Ti whose moments are alike in size in r²SCAN+U, at about 0.46 μB, have from 0.33 to 0.63 μB in it.", "Its electrons have less symmetry than the structure, which wasn't relaxed in that state.", "A distortion would probably widen the gap.", "The search can miss a lower state, and doesn't try orders of the charges or orbitals that need a larger cell.", "The gap is from a k-mesh of 32 points, and is 2% narrower on one of 99.", "The structure was relaxed as a metal's, since r²SCAN+U leaves it no gap.", "The remaining notes are on the crystal's structure and ground state.", "Another structure of this formula, one from the Materials Project in space group Cm, lies 8 meV per atom below the crystal.", "The lowest calculated mixture of competing phases rests on the fitted energy of Ti, with which that metal's compounds are usually off by 0.1 eV for each of its atoms, and seldom by over 0.3. Alloys and other metal-rich compounds of Ti are left out in r²SCAN+U, and one of them might lower the mixture.", "The crystal comes out as a metal with its U, which suits insulators: a U favours moments, and an order of charges or orbitals that would open a gap can be missed."]}, "run_times": {"this_property": ["HSE06 single point (36 atoms, 32 k-points, spin-polarised): 1.7 min on 16 vCPUs (Intel Xeon).", "HSE06 search for a lower state of the electrons (36 atoms, 32 k-points, spin-polarised): 37 min on 16 vCPUs (Intel Xeon).", "HSE06 single point with a search for the band edges (36 atoms, 32 k-points, spin-polarised): 2.8 min on 16 vCPUs (Intel Xeon).", "HSE06 single point with a search for the band edges, on a denser k-mesh (36 atoms, 99 k-points, spin-polarised): 12 min on 16 vCPUs (Intel Xeon).", "HSE06 single point, repeated for the band edges of the state without a search (36 atoms, 32 k-points, spin-polarised): 62 s on 16 vCPUs (Intel Xeon).", "HSE06 single point for the band edges of the state without a search (36 atoms, 32 k-points, spin-polarised): 97 s on 16 vCPUs (Intel Xeon).", "Together these used 15 vCPU-hours."]}}